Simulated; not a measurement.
{"formula": "ScAl3", "space_group": "P6_3/mmc", "property": "surface energy and work function", "of": {"face": "(1 0 -1 1)", "terminations": ["half a plane of Al, with half a plane of Sc at 0.08 Å and ScAl3 at 0.45 Å beneath it as cut", "half a plane of Sc, with half a plane of Al at 0.08 Å and 2 Al at 1.52 Å beneath it as cut"]}, "method": {"name": "r²SCAN on a slab", "program": "dft", "known_error": "In our r²SCAN tests, work functions were 0.2 eV too low on average and up to 0.7 (37 faces of 16 crystals), and five elements' mean surface energies within 21% of measurement; compounds' are untested."}, "notes": ["The surface stress is rough: in our test on one face of a metal, it went from 0.8 to 1.9 N/m with the mesh and the thickness.", "The cut isn't flat, but goes round some atoms.", "The cut breaks 26.0 Sc–Al (2.87 to 2.92 Å) and 22.7 Al–Al (2.76 to 3.08 Å) bonds per nm², for the two new faces together.", "The slab's two sides differ, so its energy and stress are their means, and any pair of numbers is in the order of the terminations.", "The slab is bare and stoichiometric. A learned potential (PET-OMat) chose its cut and starting positions, from which r²SCAN relaxed it, with its middle held. A reconstruction may have been missed, and no other thickness was tried."], "values": {"mean_surface_energy_J_per_m2": 1.46, "work_function_eV": [3.97, 4.08], "mean_tensile_surface_stress_averaged_over_directions_N_per_m": 1.6, "outer_atoms_move_out_from_slab_middle_A": [{"Al": 0.02}, {"Sc": -0.02}]}, "structure": {"cell": {"a": 5.834, "c": 9.281}, "sites": [["Sc", "2a", 0, 0, 0], ["Sc", "2c", "1/3", "2/3", 0.25], ["Al", "6g", 0.5, 0, 0], ["Al", "6h", 0.8242, 0.6484, 0.25]], "relaxed_in": "r²SCAN", "starting_structure": "a calculated one from the Alexandria database", "slab": {"atoms": 96, "thickness_A": 13.3, "surface_cell": {"a": 5.83, "b": 21.13, "gamma": 90.0}}}, "ground_state": {"method": "r²SCAN", "program": "dft", "energy_above_hull_meV_per_atom": 14, "magnetic_order": "none"}, "notes_on_the_results": {"notes": ["Another cut of this face gives 1.38 J/m², as the mean of its two sides.", "The remaining notes are on the crystal's structure and ground state.", "The crystal lies 14 meV per atom above another structure of this formula, one from the Materials Project in space group Pm-3m."]}, "run_times": {"this_property": ["The learned potential PET-OMat, first guess at the structure, which DFT may not use (16 atoms): 9 s on 4 vCPUs (AMD EPYC).", "The learned potential PET-OMat, screening and relaxations of candidate slabs, 3 runs (at most 112 atoms): from 63 s (1 face) to 3.3 min (12 faces) on 16 vCPUs (AMD EPYC), summing to 5.6 min.", "r²SCAN relaxation in a fixed cell, 5 runs (cell with vacuum): from 28 s (32 atoms, 49 k-points, 6 steps) to 2.6 min (96 atoms, 14 k-points, 5 steps) on 16 vCPUs (AMD EPYC), summing to 7.0 min.", "r²SCAN single point, 10 runs: from 7 s (16 atoms, 700 k-points) to 2.4 min (96 atoms, 30 k-points, cell with vacuum) on 16 vCPUs (AMD EPYC), summing to 9.4 min.", "Together these used 5.9 vCPU-hours.", "These runs were for 5 cuts of its faces together."]}}